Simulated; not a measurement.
{"formula": "MnP4", "space_group": "Cc", "property": "quasiparticle band gap", "method": {"name": "G₀W₀ from r²SCAN with the DFT code's correction for the incomplete basis, without phonons or spin–orbit coupling", "program": "The DFT code, with the basis correction from", "known_error": "In our tests on 9 compounds of Fe, Co or Ni, G₀W₀ from r²SCAN with the basis correction and the self-energy's diagonal alone missed 9 measured band gaps by 0.3 eV on average (by 35% in the median) and by 0.4 at worst, and was too wide in 8 and too narrow in 1. Spin–orbit coupling was included in 7 of those tests. No compound of Mn was in those tests."}, "notes": ["If the gap lies between d levels of Mn, it is among the least sure in GW, and can change by over 0.5 eV with the functional that GW starts from.", "Coordinates of k are in the reciprocal axes of the conventional cell."], "caution": "Some of these results are doubtful; see the notes after them.", "values": {"band_gap_eV": 0.87, "gap_type": "indirect, but nearly direct", "valence_top_at": "Γ", "conduction_bottom_at": "near k = (0.33, 1, −0.5)", "least_direct_gap_eV": 0.9, "least_direct_gap_at": "Γ", "numerical_error_eV": 0.25, "quasiparticle_weight_at_valence_top": 0.7, "quasiparticle_weight_at_conduction_bottom": 0.71, "gap_between_the_same_states_in_r²SCAN_eV": 0.76, "gap_between_the_same_states_with_bare_exchange_eV": null}, "measured": ["Measured on MnP4 (monoclinic 8-layer (8L), C2/c): band gap 0.28 eV (single crystal, thermal gap, twice the resistivity activation energy, resistivity vs temperature)."], "structure": {"cell": {"a": 5.096, "b": 10.503, "c": 10.859, "beta": 93.82}, "sites": [["Mn", "4a", 0, 0.1, 0], ["Mn", "4a", 0.2184, 0.2278, 0.2217], ["P", "4a", 0.0186, 0.1156, 0.7875], ["P", "4a", 0.0303, 0.4183, 0.7624], ["P", "4a", 0.1873, 0.4498, 0.9573], ["P", "4a", 0.1951, 0.2467, 0.4405], ["P", "4a", 0.2885, 0.0555, 0.5215], ["P", "4a", 0.3033, 0.2533, 0.021], ["P", "4a", 0.4135, 0.1199, 0.7113], ["P", "4a", 0.425, 0.4276, 0.6966]], "relaxed_in": "r²SCAN", "starting_structure": "a calculated one from the Materials Project"}, "ground_state": {"method": "r²SCAN", "program": "dft", "energy_above_hull_meV_per_atom": 0, "band_gap_eV": 0.76, "magnetic_order": "none"}, "notes_on_the_results": {"notes": ["Other k-points, in another valley or along a flat band, lie so near an edge in energy that whether the gap is direct is too close to tell. Taken at face value, the valence band is 0.04 eV lower at the zone-boundary point k = (0, 0, 0.5) than at Γ, and the conduction band is 0.02 eV higher at Γ than at a point near k = (0.33, 1, −0.5).", "In r²SCAN the conduction-band bottom is at Γ, where G₀W₀'s band is too near its own bottom to tell which is lower.", "On 45 k-points, with the screening and the empty bands cut off at 100 eV, G₀W₀'s gap is an unconverged 0.75 eV between the final edge states. Extrapolating the mesh, from 24 and 45 points, changes that by −0.01 eV. The DFT code's own correction for the incomplete basis, taken from two further runs on that finer mesh, one without it and one with it and with the program's own choice of bands and screening cutoff, changes it by +0.13 eV. An edge lies between the mesh's points, where the correction is interpolated. The numerical error is about ±0.25 eV, mostly from the basis. The basis's share of that error isn't measured for this crystal, but is taken as 40% of the correction, and at least 0.25 eV.", "An edge lies at a k-point that only the coarser mesh has, so the gap with bare exchange isn't given.", "The compact d levels of Mn converge very slowly with the basis in GW, so where they form a band edge, the gap rests on the DFT code's correction for that basis, and may be off by a few tenths of an eV. Its accuracy isn't established for Mn, where the error may be larger.", "As is usual, this G₀W₀ takes only the self-energy's diagonal, and linearises the quasiparticle equation. The weights Z are from the runs without the basis correction.", "The DFT code gives the quasiparticle levels and their correction for the basis, and our own scripts extrapolate them in k-points and interpolate them onto a denser mesh of k-points."]}, "run_times": {"this_property": ["G₀W₀@r²SCAN quasiparticle energies with their ground state (20 atoms, 24 k-points, 728 bands, 100 eV screening cutoff): 54 s on 16 vCPUs (AMD EPYC).", "G₀W₀@r²SCAN quasiparticle energies with their ground state (20 atoms, 45 k-points, 728 bands, 100 eV screening cutoff): 77 s on 60 vCPUs (Intel Xeon).", "r²SCAN single point with band energies (20 atoms, 80 k-points, bands at 21 k-points): 12 s on 16 vCPUs (AMD EPYC).", "G₀W₀@r²SCAN quasiparticle energies without the basis correction, with their ground state (20 atoms, 45 k-points, 728 bands, 100 eV screening cutoff): 99 s on 16 vCPUs (Intel Xeon).", "G₀W₀@r²SCAN quasiparticle energies with the basis correction, with their ground state (20 atoms, 45 k-points, 451 bands, 100 eV screening cutoff): 90 s on 16 vCPUs (Intel Xeon).", "Together these used 2.4 vCPU-hours."]}}